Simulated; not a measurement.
{"formula": "Dy2O3", "space_group": "Ia-3", "property": "a dopant's or impurity's charge states, levels and formation energy", "of": {"defect": "interstitial As"}, "series": ["Guests between the atoms in Dy2O3 (Ia-3)", "As between the atoms in different crystals"], "results": {"r²SCAN": {"method": {"name": "r²SCAN supercell at one k-point, searched from several starting structures in PBEsol, corrected for its size, and set against HSE06's band edges, with the energies of the states that are stable or nearly so from a larger supercell of 160 atoms", "program": "VASP 6.6.1 for the supercells and the alignment of the band edges, and our DFT code for the host's permittivities, gap in HSE06 and competing phases, with our own scripts for the search, the relaxations and the size correction", "known_error": "As it's run here, against 10 measured levels of interstitials (all in Si or Ge), this method was 0.08 eV off on average, or 7% of the gap (18% at worst), where guessing mid-gap is 27% off. Any that it didn't find in the gap (2) count as at its edge. That passed our mark. The tests of the method as it's run here weren't blind: the calculation, and our rules for which values count, were refined after results on those cases had been seen, though nothing was fitted to them. Formation energies were checked only for 8 interstitial 3d metals in Si, and were 0.43 eV (16%) from measured ones on average, and mostly too low.", "formation_energies": "They are VASP's, all lowered by 0.21 eV, which is our DFT code's difference from it on single points at a charge of +3, each with its own elements. That is because VASP's PAW files here are lighter. For these runs in our DFT code, VASP's structures were stretched evenly by 0.67% in length, to its own lattice for this crystal. At a charge of −3 the shifted energy still lies about 0.23 eV above our DFT code's."}, "values": {"host_band_gap_in_HSE06_eV": 5.45, "stable_charges": [5, 3, 1, -1, -3], "further_charges_may_be_stable": true, "transition_levels": [{"charges": "+5/+3", "above_valence_band_eV": 0.8, "below_conduction_band_eV": 4.65}, {"charges": "+3/+1", "above_valence_band_eV": 2.77, "below_conduction_band_eV": 2.68}, {"charges": "+1/-1", "above_valence_band_eV": 3.49, "below_conduction_band_eV": 1.96}, {"charges": "-1/-3", "above_valence_band_eV": 3.99, "below_conduction_band_eV": 1.47}], "formation_energy_with_fermi_level_at_valence_band_top_eV": {"+5": -5.77, "+4": -4.52, "+3": -4.16, "+2": -0.92, "+1": 1.39, "0": 5.35, "-1": 8.37, "-2": 12.44, "-3": 16.34}, "formation_energy_with_fermi_level_in_mid_gap_eV": 4.01, "growth_for_these_energies": {"favours_the_defect": "most", "chemical_potentials_from_elements_at_0_K_eV": {"As": 0.0}, "in_equilibrium_with": ["elemental As"]}, "capture_of_a_carrier": {"charge_before": -1, "captures": "hole", "zero_phonon_line_eV": 3.02, "relaxation_energy_eV": 1.36, "mean_phonon_energy_meV": null, "huang_rhys_factor": null, "classical_barrier_to_nonradiative_capture_eV": null, "emission_peak_if_radiative_eV": 1.66, "emission_width_at_300_K_eV": null}}, "bader_charges": {"method": "Bader's partition of r²SCAN's density in our DFT code, on VASP's structures and spins, in units of e. They are usually much smaller than formal charges. For these runs in our DFT code, VASP's structures were stretched evenly by 0.67% in length, to its own lattice for this crystal.", "by_the_cell's_charge": {"+5": {"guest": 2.65, "nearest_neighbours": [{"element": "O", "count": 6, "mean_charge": -1.33, "in_the_perfect_crystal": -1.44}]}, "+3": {"guest": 1.61, "nearest_neighbours": [{"element": "O", "count": 3, "mean_charge": -1.32, "in_the_perfect_crystal": -1.44}]}, "+1": {"guest": 0.52, "nearest_neighbours": [{"element": "O", "count": 3, "mean_charge": -1.34, "in_the_perfect_crystal": -1.44}]}, "−1": {"guest": -0.68, "nearest_neighbours": [{"element": "O", "count": 1, "mean_charge": -1.33, "in_the_perfect_crystal": -1.44}]}, "−3": {"guest": -1.6, "nearest_neighbours": [{"element": "Dy", "count": 4, "mean_charge": 2.01, "in_the_perfect_crystal": 2.16}, {"element": "O", "count": 2, "mean_charge": -1.42, "in_the_perfect_crystal": -1.44}]}}}, "second_code": {"method": "Our DFT code repeated the stable states in r²SCAN as single points on VASP's structures and spins, with its own PAW files and its own energies of the elements. It then searched each for a lower electronic state, with the spin free and the atoms held. The structures, the band edges, any change in a larger supercell and any hydrogen-like estimate are taken from the first calculation, so those aren't checked. For these runs in our DFT code, VASP's structures were stretched evenly by 0.67% in length, to its own lattice for this crystal.", "levels_above_valence_band": {"(+5/+3)": {"VASP_eV": 0.8, "dft_eV": 0.8, "difference_as_percent_of_the_gap": -0.1}, "(+3/+1)": {"VASP_eV": 2.77, "dft_eV": 2.8, "difference_as_percent_of_the_gap": 0.5}, "(+1/−1)": {"VASP_eV": 3.49, "dft_eV": 3.44, "difference_as_percent_of_the_gap": -1.0}, "(−1/−3)": {"VASP_eV": 3.99, "dft_eV": 3.9, "difference_as_percent_of_the_gap": -1.6}}, "formation_energy_from_the_elements_in_mid_gap": {"VASP_eV": 4.22, "dft_eV": 4.01, "difference_as_percent": -5.0}, "search_by_charge": {"+5": "It found no state more than 0.05 eV lower.", "+3": "It found no state more than 0.05 eV lower.", "+1": "It found no state more than 0.05 eV lower.", "−1": "It found no state more than 0.05 eV lower.", "−3": "It found no state more than 0.05 eV lower."}}, "g0w0": {"method": "Our DFT code ran G₀W₀ from r²SCAN, without spin–orbit coupling, on the host's own cell, with a k-mesh of 2×2×2, and on the defect's closed shells, with the supercell's 80 sites and one k-point. A closed shell's quasiparticle gives the level with the atoms held, and our own code corrects that for the cell's size, taking its charge as a point. VASP's energy of the relaxation that follows is added where an electron leaves, and subtracted where one arrives. A level that takes several electrons at once is the mean of its steps. These levels weren't converged in the cell's size or checked against measurements, and a d or f level can depend strongly on the functional from which G₀W₀ starts.", "host's_gap_eV": 5.9, "levels": {"(+5/+3)": {"r²SCAN's_level_as_percent_of_HSE06's_gap": 15, "G₀W₀'s_level_above_its_valence_band_eV": 0.76, "as_percent_of_its_gap": 13, "steps": [{"from_charge": 5, "to_charge": 4, "G₀W₀'s_level_with_the_atoms_held_eV": 3.96, "r²SCAN's_relaxation_energy_eV": 2.03, "change_in_a_larger_supercell_eV": -0.42}, {"from_charge": 3, "to_charge": 4, "G₀W₀'s_level_with_the_atoms_held_eV": -0.56, "r²SCAN's_relaxation_energy_eV": 0.44, "change_in_a_larger_supercell_eV": 0.13}]}, "(+3/+1)": {"r²SCAN's_level_as_percent_of_HSE06's_gap": 51, "G₀W₀'s_level_above_its_valence_band_eV": 2.97, "as_percent_of_its_gap": 50, "steps": [{"from_charge": 3, "to_charge": 2, "G₀W₀'s_level_with_the_atoms_held_eV": 5.2, "r²SCAN's_relaxation_energy_eV": 1.69, "change_in_a_larger_supercell_eV": 0.01}, {"from_charge": 1, "to_charge": 2, "G₀W₀'s_level_with_the_atoms_held_eV": 1.39, "r²SCAN's_relaxation_energy_eV": 1.03, "change_in_a_larger_supercell_eV": 0.01}]}, "(+1/−1)": {"r²SCAN's_level_as_percent_of_HSE06's_gap": 64, "doubt": "Our DFT code warned of this quasiparticle, or it mixes several of r²SCAN's orbitals.", "G₀W₀'s_level_above_its_valence_band_eV": 3.73, "as_percent_of_its_gap": 63, "steps": [{"from_charge": 1, "to_charge": 0, "G₀W₀'s_level_with_the_atoms_held_eV": 6.2, "r²SCAN's_relaxation_energy_eV": 1.81, "change_in_a_larger_supercell_eV": -0.08}, {"from_charge": -1, "to_charge": 0, "G₀W₀'s_level_with_the_atoms_held_eV": 1.75, "r²SCAN's_relaxation_energy_eV": 1.36, "change_in_a_larger_supercell_eV": 0.05}]}, "(−1/−3)": {"r²SCAN's_level_as_percent_of_HSE06's_gap": 73, "G₀W₀'s_level_above_its_valence_band_eV": 4.23, "as_percent_of_its_gap": 72, "steps": [{"from_charge": -1, "to_charge": -2, "G₀W₀'s_level_with_the_atoms_held_eV": 5.96, "r²SCAN's_relaxation_energy_eV": 1.5, "change_in_a_larger_supercell_eV": -0.12}, {"from_charge": -3, "to_charge": -2, "G₀W₀'s_level_with_the_atoms_held_eV": 3.31, "r²SCAN's_relaxation_energy_eV": 0.94, "change_in_a_larger_supercell_eV": -0.15}]}}}}, "HSE06": {"method": {"name": "HSE06 supercell at one k-point, with the atoms relaxed from where r²SCAN left them after a search in PBEsol, and corrected for its size, with r²SCAN's changes of energy in a larger supercell of 160 atoms", "program": "Our DFT code, after the semilocal runs in VASP 6.6.1, with our own scripts for the search, the relaxations and the size correction", "known_error": "As it's run here, against 9 measured levels of interstitials (all in Si or Ge), this method was 0.13 eV off on average, or 12% of the gap (28% at worst), where guessing mid-gap is 26% off. Any that it didn't find in the gap (2) count as at its edge. That missed our pass mark, since it lacked over a fifth of the levels. It gave no value for 1 more. The tests of the method as it's run here weren't blind: the calculation, and our rules for which values count, were refined after results on those cases had been seen, though nothing was fitted to them."}, "values": {"host_band_gap_eV": 5.46, "stable_charges": [5, 3, 1, -1, -3], "transition_levels": [{"charges": "+5/+3", "above_valence_band_eV": 0.86, "below_conduction_band_eV": 4.6}, {"charges": "+3/+1", "above_valence_band_eV": 2.86, "below_conduction_band_eV": 2.6}, {"charges": "+1/-1", "above_valence_band_eV": 3.54, "below_conduction_band_eV": 1.92}, {"charges": "-1/-3", "above_valence_band_eV": 4.01, "below_conduction_band_eV": 1.45}]}}, "DD-RSH-CAM": {"method": {"name": "DD-RSH-CAM supercell at one k-point, with the atoms relaxed from where r²SCAN left them after a search in PBEsol, and corrected for its size, with r²SCAN's changes of energy in a larger supercell of 160 atoms", "program": "Our DFT code, after the semilocal runs in VASP 6.6.1, with our own scripts for the search, the relaxations and the size correction", "known_error": "As it's run here, against 9 measured levels of interstitials (all in Si or Ge), this method was 0.23 eV off on average, or 20% of the gap (54% at worst), and mostly too high, where guessing mid-gap is 26% off. Any that it didn't find in the gap (2) count as at its edge. That missed our pass mark, since it lacked over a fifth of the levels. It gave no value for 1 more. The tests of the method as it's run here weren't blind: the calculation, and our rules for which values count, were refined after results on those cases had been seen, though nothing was fitted to them."}, "values": {"host_band_gap_eV": 6.73, "stable_charges": [5, 3, 1, -1, -3], "transition_levels": [{"charges": "+5/+3", "above_valence_band_eV": 1.94, "below_conduction_band_eV": 4.79}, {"charges": "+3/+1", "above_valence_band_eV": 3.96, "below_conduction_band_eV": 2.77}, {"charges": "+1/-1", "above_valence_band_eV": 4.42, "below_conduction_band_eV": 2.31}, {"charges": "-1/-3", "above_valence_band_eV": 4.97, "below_conduction_band_eV": 1.75}]}}}, "agreement": "The functionals r²SCAN, HSE06 and DD-RSH-CAM agree that this defect can turn positive (a donor level) or negative (an acceptor level), and that it is stable at a charge of +5, +3, +1, −1 and −3. A level counts here however deep it is, and needn't dope the crystal. Further charges may be stable in r²SCAN. Of the levels that can be compared, (+5/+3) differs most: r²SCAN, HSE06 and DD-RSH-CAM put it 15%, 16% and 29% of the way up their gaps, and differ by 14% of the gap. These results aren't independent: the hybrids start from r²SCAN's structures and spins, or from each other's, and try no other charge, and r²SCAN takes HSE06's band edges.", "formation_energy_from_the_elements_in_mid_gap": {"about": "The guest comes from its element at 0 K, and any atom that it replaces returns to its own, so no compound limits their chemical potentials. The Fermi level is in the middle of HSE06's gap, and each method has its own lowest charge there. The elements have r²SCAN's structures and magnetic orders in each method, but for weak moments and moves worth under 0.05 eV, and any change that r²SCAN found in a larger supercell is added in each. Unless it's noted otherwise, the r²SCAN and rev-vdW-DF2 values are VASP's, shifted by our DFT code's difference from it on single points in r²SCAN. The HSE06 value comes from the same code and supercells as its levels, with no dispersion forces. The rev-vdW-DF2 value comes from single points in VASP on r²SCAN's structures and spins, at each charge within 0.5 eV of the lowest in r²SCAN. HSE06's and rev-vdW-DF2's formation energies haven't been checked against measurements. The charge in mid-gap is +3 in r²SCAN, +1 in rev-vdW-DF2. The shift of VASP's values is 0.21 eV downwards.", "r²SCAN": {"program": "VASP, shifted towards our DFT code", "charge": 3, "energy_eV": 4.01}, "HSE06": {"no_value": "It isn't settled in this method."}, "rev-vdW-DF2": {"program": "VASP, shifted towards our DFT code", "charge": 1, "energy_eV": 3.72}, "agreement": {"on_the_sign": "they agree", "spread_eV": 0.29, "spread_as_percent_of_the_mean_size": 8}}, "explaining_quantities": {"about": "These are for the first supercell, and the charges that came out stable, except those whose energy is only an estimate. Each functional relaxes from the last one's structure, and stops once it's predicted to gain under 8 meV more (16 in r²SCAN, after its first step), so distances may be a few hundredths of an Å off its own minimum, or still the last one's. One k-point can split bonds that should be equal, by as much as 6% for a soft centre in a narrow gap, and so a splitting of that size doesn't show a real distortion. A guest's move off its site may be false too. Orbitals are Kohn–Sham ones at the supercell's one k-point, which misses the band edges, and count from that functional's own valence-band top with no correction for the cell's charge, so they aren't transition levels. The nearest atoms needn't all be bonded.", "host_band_edges_on_r²SCAN's_structure_with_the_mean_potentials_aligned": {"r²SCAN": {"valence_band_top_eV": 0.0, "conduction_band_bottom_eV": 4.52}, "HSE06": {"valence_band_top_eV": -0.75, "conduction_band_bottom_eV": 4.7}}, "host_static_permittivity_in_r²SCAN_principal_values": [12.7, 12.7, 12.7], "r²SCAN": {"moments_and_shares": "within VASP's atomic spheres", "by_charge": {"+5": {"nearest_atoms_Å": {"O": [1.87, 1.88, 1.88, 1.88, 1.88, 1.88]}, "largest_move_of_a_host_atom_Å": 0.55, "the_cell's_moment_μB": 0, "highest_filled_orbital": {"eV": -0.19, "percent_on_the_guest": 0}, "lowest_empty_orbital": {"eV": 3.52, "percent_on_the_guest": 26}}, "+3": {"nearest_atoms_Å": {"O": [1.81, 1.81, 1.81], "Dy": [2.78]}, "largest_move_of_a_host_atom_Å": 0.95, "the_cell's_moment_μB": 0, "highest_filled_orbital": {"eV": 0.13, "percent_on_the_guest": 15}, "lowest_empty_orbital": {"eV": 4.41, "percent_on_the_guest": 7}}, "+1": {"no_atom_moved_in_this_functional": true, "nearest_atoms_Å": {"O": [2.1, 2.1, 2.11], "Dy": [2.69]}, "largest_move_of_a_host_atom_Å": 1.46, "the_cell's_moment_μB": 0, "highest_filled_orbital": {"eV": 1.53, "percent_on_the_guest": 35}, "lowest_empty_orbital": {"eV": 4.88, "percent_on_the_guest": 29}}, "-1": {"nearest_atoms_Å": {"O": [1.98, 2.6], "Dy": [2.64, 2.79]}, "largest_move_of_a_host_atom_Å": 2.52, "the_cell's_moment_μB": 0, "highest_filled_orbital": {"eV": 1.34, "percent_on_the_guest": 34}, "lowest_empty_orbital": {"eV": 4.1, "percent_on_the_guest": 24}}, "-3": {"nearest_atoms_Å": {"Dy": [2.52, 2.59, 2.63, 3.04], "O": [2.71, 2.89, 3.12]}, "largest_move_of_a_host_atom_Å": 2.87, "the_cell's_moment_μB": 0, "highest_filled_orbital": {"eV": 2.37, "percent_on_the_guest": 31}, "lowest_empty_orbital": {"eV": 4.93, "percent_on_the_guest": 0}}}}, "HSE06": {"moments_and_shares": "Hirshfeld's and Voronoi's, in our DFT code", "by_charge": {"+5": {"nearest_atoms_Å": {"O": [1.85, 1.85, 1.85, 1.85, 1.85, 1.85]}, "largest_move_of_a_host_atom_Å": 0.56, "the_cell's_moment_μB": 0, "highest_filled_orbital": {"eV": -0.19, "percent_on_the_guest": 0}, "lowest_empty_orbital": {"eV": 4.83, "percent_on_the_guest": 14}}, "+3": {"nearest_atoms_Å": {"O": [1.77, 1.78, 1.78], "Dy": [2.78]}, "largest_move_of_a_host_atom_Å": 1.0, "the_cell's_moment_μB": 0, "highest_filled_orbital": {"eV": 0.27, "percent_on_the_guest": 20}, "lowest_empty_orbital": {"eV": 5.47, "percent_on_the_guest": 4}}, "+1": {"nearest_atoms_Å": {"O": [2.07, 2.08, 2.09], "Dy": [2.7]}, "largest_move_of_a_host_atom_Å": 1.49, "the_cell's_moment_μB": 0, "highest_filled_orbital": {"eV": 1.86, "percent_on_the_guest": 46}, "lowest_empty_orbital": {"eV": 6.0, "percent_on_the_guest": 2}}, "-1": {"nearest_atoms_Å": {"O": [1.94, 2.6], "Dy": [2.64, 2.79]}, "largest_move_of_a_host_atom_Å": 2.51, "the_cell's_moment_μB": 0, "highest_filled_orbital": {"eV": 1.62, "percent_on_the_guest": 47}, "lowest_empty_orbital": {"eV": 5.23, "percent_on_the_guest": 29}}, "-3": {"nearest_atoms_Å": {"Dy": [2.53, 2.59, 2.62, 3.03, 3.16], "O": [2.7, 2.89, 3.11]}, "largest_move_of_a_host_atom_Å": 2.87, "the_cell's_moment_μB": 0, "highest_filled_orbital": {"eV": 2.68, "percent_on_the_guest": 47}, "lowest_empty_orbital": {"eV": 5.9, "percent_on_the_guest": 1}}}}, "DD-RSH-CAM": {"moments_and_shares": "Hirshfeld's and Voronoi's, in our DFT code", "by_charge": {"+5": {"nearest_atoms_Å": {"O": [1.83, 1.83, 1.83, 1.83, 1.83, 1.83]}, "largest_move_of_a_host_atom_Å": 0.59, "the_cell's_moment_μB": 0, "highest_filled_orbital": {"eV": -0.2, "percent_on_the_guest": 0}, "lowest_empty_orbital": {"eV": 6.37, "percent_on_the_guest": 8}}, "+3": {"nearest_atoms_Å": {"O": [1.75, 1.75, 1.75], "Dy": [2.78]}, "largest_move_of_a_host_atom_Å": 1.02, "the_cell's_moment_μB": 0, "highest_filled_orbital": {"eV": 0.45, "percent_on_the_guest": 24}, "lowest_empty_orbital": {"eV": 6.84, "percent_on_the_guest": 3}}, "+1": {"nearest_atoms_Å": {"O": [2.04, 2.05, 2.06], "Dy": [2.71]}, "largest_move_of_a_host_atom_Å": 1.5, "the_cell's_moment_μB": 0, "highest_filled_orbital": {"eV": 2.29, "percent_on_the_guest": 47}, "lowest_empty_orbital": {"eV": 7.31, "percent_on_the_guest": 0}}, "-1": {"nearest_atoms_Å": {"O": [1.9, 2.62], "Dy": [2.62, 2.8]}, "largest_move_of_a_host_atom_Å": 2.51, "the_cell's_moment_μB": 0, "highest_filled_orbital": {"eV": 1.99, "percent_on_the_guest": 50}, "lowest_empty_orbital": {"eV": 6.68, "percent_on_the_guest": 26}}, "-3": {"nearest_atoms_Å": {"Dy": [2.53, 2.59, 2.63, 3.05, 3.16], "O": [2.69, 2.89, 3.11]}, "largest_move_of_a_host_atom_Å": 2.87, "the_cell's_moment_μB": 0, "highest_filled_orbital": {"eV": 3.09, "percent_on_the_guest": 49}, "lowest_empty_orbital": {"eV": 7.21, "percent_on_the_guest": 1}}}}}, "structure": {"host": {"relaxed_in": "r²SCAN", "relaxed_by": "VASP 6.6.1", "cell": {"a": 10.599}, "sites": [["Dy", "8a", 0, 0, 0], ["Dy", "24d", 0.2823, 0, 0.25], ["O", "48e", 0.0986, 0.1412, 0.6295]], "starting_structure": "a calculated one from the Materials Project"}, "defect_in_r²SCAN": {"supercell_vectors_Å": [[0.0, 0.0, -10.599], [0.0, 10.599, 0.0], [10.599, 0.0, 0.0]], "the_16_nearest_atoms_from_the_guest_by_charge_Å": {"+5": [["O", 1.16, -1.27, -0.73], ["O", -1.27, -0.73, -1.16], ["O", 0.74, 1.16, -1.28], ["O", 1.28, 0.74, 1.16], ["O", -1.16, 1.28, 0.74], ["O", -0.74, -1.16, 1.28], ["Dy", -0.25, -2.95, -0.02], ["Dy", -0.02, 0.25, 2.95], ["Dy", 0.25, 2.95, 0.02], ["Dy", 0.02, -0.25, -2.95], ["Dy", 2.95, 0.02, -0.25], ["Dy", -2.95, -0.02, 0.25], ["O", 3.79, -1.14, 1.32], ["O", 1.32, -3.79, 1.14], ["O", -3.79, 1.14, -1.33], ["O", -1.33, 3.79, -1.14]], "+3": [["O", -1.8, 0.19, 0.13], ["O", 0.13, -1.8, 0.19], ["O", 0.19, 0.13, -1.8], ["Dy", -1.6, -1.6, -1.6], ["O", 0.33, -0.05, 2.82], ["O", -0.05, 2.82, 0.33], ["O", 2.82, 0.33, -0.05], ["Dy", 2.06, -1.02, 1.7], ["Dy", 1.7, 2.06, -1.02], ["Dy", -1.02, 1.7, 2.06], ["O", 0.03, -2.66, -2.53], ["O", -2.66, -2.53, 0.03], ["O", -2.53, 0.03, -2.66], ["Dy", -3.37, -1.11, 1.64], ["Dy", -1.11, 1.64, -3.37], ["Dy", 1.64, -3.37, -1.11]], "+1": [["O", 0.68, -1.79, 0.85], ["O", 0.86, 0.68, -1.79], ["O", -1.8, 0.85, 0.69], ["Dy", -1.55, -1.56, -1.55], ["Dy", 1.93, 2.29, -0.64], ["Dy", -0.65, 1.93, 2.29], ["Dy", 2.29, -0.66, 1.94], ["O", 0.38, -2.32, -2.17], ["O", -2.18, 0.38, -2.31], ["O", -2.32, -2.18, 0.39], ["O", 3.18, 0.67, 0.31], ["O", 0.31, 3.18, 0.68], ["O", 0.66, 0.31, 3.19], ["Dy", -0.72, 1.95, -3.01], ["Dy", 1.96, -3.02, -0.71], ["Dy", -3.02, -0.71, 1.96]], "-1": [["O", 0.8, -1.24, -1.31], ["O", -1.8, 1.22, 1.43], ["Dy", 2.61, -0.27, -0.27], ["Dy", -0.84, -0.38, 2.64], ["Dy", -0.88, 2.68, -0.04], ["Dy", -0.78, -0.1, -2.8], ["O", -1.97, 1.54, -1.57], ["O", -1.94, -1.88, 1.23], ["Dy", -0.8, -2.84, -0.46], ["Dy", -3.11, -0.09, -0.1], ["O", -2.19, -1.57, -1.84], ["O", 3.32, 1.33, 1.05], ["Dy", 1.92, 2.15, 2.5], ["O", 3.19, -1.59, 1.41], ["O", 3.2, 1.16, -1.86], ["O", 0.71, 3.65, 1.33]], "-3": [["Dy", 2.28, -0.76, -0.74], ["Dy", -1.25, 2.25, -0.27], ["Dy", -1.21, -0.61, 2.26], ["O", 0.5, -1.87, -1.9], ["O", -2.43, 0.9, 1.29], ["Dy", 1.53, 1.66, 2.03], ["O", -2.27, 1.09, -1.84], ["Dy", -0.96, -0.51, -2.99], ["O", 3.02, 0.87, 0.63], ["O", -2.22, -2.17, 0.84], ["Dy", -1.01, -3.11, -0.83], ["Dy", -3.42, -0.44, -0.39], ["O", 0.37, 3.34, 1.04], ["O", -0.01, 0.88, 3.49], ["O", 2.88, -2.02, 1.01], ["O", -0.03, 3.25, -1.84]]}}}, "notes": {"on all the methods": ["Charges from +5 to −3 were calculated, in a supercell of 80 atoms whose images lie 10.6 Å apart. There, at one mean-value k-point, away from Γ, VASP relaxed 158 defect structures with PBEsol, and then, with r²SCAN, the best at each charge that the defect held. A relaxation stops, often at its first step in the second functional, once it is predicted to gain under 4 meV more in the first or 8 meV in the second (16 after its first step), and that gain is counted. One that runs out of steps may have up to 50 meV left. The size correction (after Kumagai and Oba) uses a static permittivity of 12.7. Of the structures in PBEsol, 96 began from random places, at charges of +5, +3, +2, +1, 0, −1, −2 and −3, and one of these came to no usable end. Where PBEsol left other forms near the best there, the lowest few were relaxed in r²SCAN too. Last, 21 in PBEsol began from the best structure of a nearby charge. That stage, with its finds carried to nearby charges, lowered the first supercell's own state by 0.24 eV at −1, 1.56 eV at −2 and 2.16 eV at −3.", "Only its likeliest places and some random ones were calculated, so a lower one may have been missed.", "A guest that takes a host atom's site, and leaves that atom between the others, can count as this defect too, but the search often misses such forms. The values aren't compared with those of the two as separate defects, which may cost less.", "Only the nearest neighbours are listed, so longer bonds may be left out.", "Every value leaves out spin–orbit coupling, which in r²SCAN narrows the host's gap by 0.02 eV (0%).", "The host was relaxed with its symmetry kept. On a coarser k-mesh that both codes took, VASP's gap with the supercell's PAW files differs from our DFT code's in HSE06 by +0.041 eV (+0.7%), and in DD-RSH-CAM by +0.044 eV (+0.7%). The conduction-band bottom is set by our DFT code's gap, so depths below it from VASP's cells would change by as much against VASP's own.", "DD-RSH-CAM's share of exact exchange comes from the electronic permittivity in r²SCAN, and wasn't made self-consistent. Fitted to the screening in the random-phase approximation on r²SCAN's bands, its inverse range is 1.41 Å⁻¹.", "The search can still miss a lower structure. In 91 settled defects of a random sample, twelve further random starting structures at each charge that they held lowered the least energy at some Fermi level by over 0.1 eV in 11, in r²SCAN's first supercell. The median of those falls was 0.4 eV (17% of the gap), and the largest 1.9 eV. Counting unstable charges too, 27 of 424 states fell by over 0.1 eV. This record's values include no such further random structures.", "Our DFT code ran the hybrids, and any G₀W₀, on VASP's lattice, where its own r²SCAN has this crystal under a pressure of 3.3 GPa. ", "At a charge of −1, the stage with random starts replaced the search's earlier state, for a gain of under 0.5 eV. That earlier state didn't go on to any larger supercell or hybrid, where it could be the lower. ", "To scale any error here, 0.1 eV is 1.8% of this crystal's gap in HSE06. The tests and other runs of ours that the methods' notes cite mostly used earlier builds of the programs."], "on r²SCAN": ["Aligned by the mean electrostatic potential, HSE06's valence-band top lies 0.75 eV below r²SCAN's, and its conduction-band bottom 0.18 eV above r²SCAN's, whose gap is 4.52 eV with the supercell's settings. The 4f electrons of Dy are held in the core, so any band edge, level or trapping that they would bring is left out. Unless it is said below, a deep level stays put while those edges move, so its depth changes by that edge's shift.", "With r²SCAN, VASP also relaxed the states that are stable or nearly so in a larger supercell, of 160 atoms whose images lie 15.0 Å apart, and corrected them likewise. That changed their energies by +0.33 eV at +5, −0.10 eV at +4, +0.03 eV at +3, +0.04 eV at +2, +0.05 eV at +1, −0.03 eV at 0, +0.02 eV at −1, −0.10 eV at −2 and −0.25 eV at −3. The results include those changes, while the structures and the relaxation that follows a capture are the first cell's. Any other charge takes the change of the nearest one that was repeated. Counting from the valence-band top, the first cell alone gave (+5/+3) at 0.95 eV; (+3/+1) at 2.77 eV; (+1/−1) at 3.51 eV; (−1/−3) at 4.12 eV. A still larger cell might move (+5/+3) and (−1/−3) by up to as much again, either way.", "The level (+5/+3) takes more than one electron at once (negative U), and there the charge +4 lies 0.45 eV higher. The level (+3/+1) takes more than one electron at once (negative U), and there the charge +2 lies 0.47 eV higher. The level (+1/−1) takes more than one electron at once (negative U), and there the charge 0 lies 0.47 eV higher. The level (−1/−3) takes more than one electron at once, but there the charge −2 lies 0.08 eV higher, so near that a negative U isn't shown.", "At a charge of −3, it has 4 Dy at 2.52 to 3.04 Å and 2 O at 2.71 to 2.89 Å, and 2 O atoms have moved 2.4 to 2.9 Å away from it. At a charge of −1, it has 1 O at 1.98 Å, and 2 O atoms have moved 2.3 to 2.5 Å off their sites. At a charge of +1, it has 3 O at 2.10 Å, and one Dy atom has moved 1.5 Å away from it. At a charge of +3, it has 3 O at 1.81 Å, and one Dy atom has moved 0.9 Å away from it. At a charge of +5, it has 6 O at 1.88 Å.", "At a charge of −1 the defect can capture a hole from the valence-band top, which frees 3.02 eV. The atoms then rearrange, by 16.1 amu^½ Å in mass-weighted distance, and give 1.36 eV to phonons, so the emission peaks at 1.66 eV. Of that relaxation, 0.31 eV is the correction for the cell's size, mostly for the ions' polarisation beyond it. The motion and its forces are only those within the cell. An atom moves by 1.5 Å or more, even to the nearest copy of the final structure. Any error in HSE06's gap passes into these energies. So this capture's relaxation probably includes a step from one well to another, which one pair of parabolas doesn't describe, and no phonon energy, Huang–Rhys factor, barrier or width is given. This capture is at the level (0/−1), 3.02 eV above the valence-band top and 2.43 eV below the conduction-band bottom. That isn't among the levels above, since the state at a charge of 0 misses being stable by 0.47 eV where it comes nearest. In that state, with one unpaired electron and 83% of the atoms' spin on one As, one Dy and two O, it has 2 O at 1.95 Å. The hole is taken from its band's edge, though by this method it first traps itself in this crystal, by 0.48 eV, which would lower the zero-phonon line by as much. In our tests of an earlier version of this method in GaN, emission peaks were 0.15 to 0.9 eV too low, or 4 to 26% of its gap.", "At a charge of +5 the correction for the cell's size is 3.9 eV. It takes the charge as a point, and hasn't been tested here at so high a charge, so what rests on that state is less sure than usual.", "With the Fermi level less than 1.39 eV above the valence-band top its energy is below zero, so it would form until it had pushed the Fermi level back.", "The size correction reaches 3.9 eV in the first supercell, so the energy at a charge of +5, +4 and +3 is less sure. HSE06 often makes so wide a gap too narrow, by a few tenths of an eV or, in the widest, by over 2 eV, so levels may lie further from one edge or both than is given, and one just inside the true gap may be missed. The edges' error also passes into the formation energies of charged states, and of those with a shallow or localised carrier.", "The chemical potentials rest on energies at 0 K in r²SCAN, by our DFT code, of the elements, the host and any competing phases, each relaxed within its symmetry and searched for lower magnetic states in small cells. Those phases were picked from lists of known and predicted crystals by earlier calculations and learned potentials' estimates, so one may have been missed. Unmeasured cells that seem to be only the host with a little of the guest weren't counted.", "In our DFT code's runs too the 4f electrons of Dy were held in the core, which can put a potential that is counted from the metal some tenths of an eV off."], "on HSE06": ["Our DFT code then relaxed the perfect cell and nine of the defect's structures in HSE06, on the same lattice. The perfect cell's atoms hardly moved. The valence-band top and the gap of 5.46 eV are HSE06's by our DFT code for the crystal's own cell, whose atoms were relaxed likewise, but on a k-mesh and with its symmetry kept. That widened the gap by 0.01 eV. The 4f electrons of Dy are held in the core, so any band edge, level or trapping that they would bring is left out.", "At each structure's end our DFT code searched for a lower electronic state, with the net spin free. The atoms were held in that search, so it can miss a state that is lower only once they have moved. For the states that count it found none more than 0.03 eV lower.", "With r²SCAN, VASP also relaxed the states that are stable or nearly so in a larger supercell, of 160 atoms whose images lie 15.0 Å apart, and corrected them likewise. That changed their energies by +0.33 eV at +5, −0.10 eV at +4, +0.03 eV at +3, +0.04 eV at +2, +0.05 eV at +1, −0.03 eV at 0, +0.02 eV at −1, −0.10 eV at −2 and −0.25 eV at −3. HSE06 wasn't run in that cell, and its energies at those charges are given the same changes. A still larger cell might move a level by up to as much again, either way. Any other charge takes the change of the nearest one that was repeated.", "As the Fermi level rises through the gap, the defect's charge goes from +5 to +3, then +1, then −1, then −3. (+5/+3) lies 0.86 eV above the valence-band top and 4.60 eV below the conduction-band bottom. It takes more than one electron at once (negative U), and there the charge +4 lies 0.72 eV higher. (+3/+1) lies 2.86 eV above the valence-band top and 2.60 eV below the conduction-band bottom. It takes more than one electron at once (negative U), and there the charge +2 lies 0.54 eV higher. (+1/−1) lies 3.54 eV above the valence-band top and 1.92 eV below the conduction-band bottom. It takes more than one electron at once (negative U), and there the charge 0 lies 0.51 eV higher. (−1/−3) lies 4.01 eV above the valence-band top and 1.45 eV below the conduction-band bottom. It takes more than one electron at once (negative U), and there the charge −2 lies 0.15 eV higher.", "Counting from the valence-band top, the study from r²SCAN's energies, in HSE06's gap of 5.45 eV on r²SCAN's structure, has (+5/+3) at 0.80 eV; (+3/+1) at 2.78 eV; (+1/−1) at 3.49 eV; (−1/−3) at 3.99 eV.", "At a charge of −3, it has 4 Dy at 2.53 to 3.03 Å and 2 O at 2.70 to 2.89 Å, and 2 O atoms have moved 2.4 to 2.9 Å away from it. At a charge of −1, it has 1 O at 1.94 Å, and 2 O atoms have moved 2.3 to 2.5 Å off their sites. At a charge of +1, it has 3 O at 2.08 Å, and one Dy atom has moved 1.5 Å away from it. At a charge of +3, it has 3 O at 1.77 Å, and one Dy atom has moved 1.0 Å away from it. At a charge of +5, it has 6 O at 1.85 Å.", "The defect's own relaxation in HSE06 gained 0.04 eV at +5, 0.05 eV at +4, 0.05 eV at +3, 0.05 eV at +2, 0.03 eV at +1, 0.02 eV at 0, 0.02 eV at −1, 0.02 eV at −2 and 0.02 eV at −3.", "The following capture's numbers are only for information, and aren't settled, since one of its two states isn't counted as stable. At a charge of −3 the defect can capture a hole from the valence-band top, which frees 3.86 eV. The atoms then move, by 4.2 amu^½ Å in mass-weighted distance, and give 1.01 eV to phonons, so the emission peaks at 2.85 eV. Of that relaxation, 0.32 eV is the correction for the cell's size, mostly for the ions' polarisation beyond it. The motion and its forces are only those within the cell. By the forces that set off that motion, the phonons' mean energy is 48 meV, and so the Huang–Rhys factor is 21. That makes the band 0.52 eV wide at half its height in the cold, and 0.61 eV at 300 K. The two states' parabolas cross 2.0 eV up, which is the classical barrier to capture without light. Any error in HSE06's gap passes into these energies. This capture is at the level (−2/−3), 3.86 eV above the valence-band top and 1.60 eV below the conduction-band bottom. That isn't among the levels above, since the state at a charge of −2 misses being stable by 0.15 eV where it comes nearest. In that state, with one unpaired electron and 61% of the atoms' spin on one As and one O, it has 2 O at 2.35 to 2.78 Å and 3 Dy at 2.57 to 2.69 Å, and 2 O atoms have moved 2.4 to 2.7 Å away from it.", "At a charge of +5 the correction for the cell's size is 3.0 eV. It takes the charge as a point, and hasn't been tested here at so high a charge, so what rests on that state is less sure than usual.", "HSE06 often makes so wide a gap too narrow, by a few tenths of an eV or, in the widest, by over 2 eV, so levels may lie further from one edge or both than is given, and one just inside the true gap may be missed."], "on DD-RSH-CAM": ["Our DFT code then relaxed the perfect cell and nine of the defect's structures in DD-RSH-CAM, on the same lattice. The perfect cell's atoms hardly moved. The valence-band top and the gap of 6.73 eV are DD-RSH-CAM's by our DFT code for the crystal's own cell, whose atoms were relaxed likewise, but on a k-mesh and with its symmetry kept. That narrowed the gap by 0.01 eV. The 4f electrons of Dy are held in the core, so any band edge, level or trapping that they would bring is left out. DD-RSH-CAM's share of exact exchange falls from 100% at short range to 25% at long range, which is the inverse of the crystal's electronic permittivity, and is half way between at 0.3 Å.", "At each structure's end our DFT code searched for a lower electronic state, with the net spin free. The atoms were held in that search, so it can miss a state that is lower only once they have moved. For the states that count it found none more than 0.03 eV lower.", "With r²SCAN, VASP also relaxed the states that are stable or nearly so in a larger supercell, of 160 atoms whose images lie 15.0 Å apart, and corrected them likewise. That changed their energies by +0.33 eV at +5, −0.10 eV at +4, +0.03 eV at +3, +0.04 eV at +2, +0.05 eV at +1, −0.03 eV at 0, +0.02 eV at −1, −0.10 eV at −2 and −0.25 eV at −3. DD-RSH-CAM wasn't run in that cell, and its energies at those charges are given the same changes. A still larger cell might move a level by up to as much again, either way. Any other charge takes the change of the nearest one that was repeated.", "As the Fermi level rises through the gap, the defect's charge goes from +5 to +3, then +1, then −1, then −3. (+5/+3) lies 1.94 eV above the valence-band top and 4.79 eV below the conduction-band bottom. It takes more than one electron at once (negative U), and there the charge +4 lies 0.98 eV higher. (+3/+1) lies 3.96 eV above the valence-band top and 2.77 eV below the conduction-band bottom. It takes more than one electron at once (negative U), and there the charge +2 lies 0.61 eV higher. (+1/−1) lies 4.42 eV above the valence-band top and 2.31 eV below the conduction-band bottom. It takes more than one electron at once (negative U), and there the charge 0 lies 0.42 eV higher. (−1/−3) lies 4.97 eV above the valence-band top and 1.75 eV below the conduction-band bottom. It takes more than one electron at once (negative U), and there the charge −2 lies 0.16 eV higher.", "Counting from the valence-band top, the study from r²SCAN's energies, in HSE06's gap of 5.5 eV, has (+5/+3) at 0.80 eV; (+3/+1) at 2.78 eV; (+1/−1) at 3.49 eV; (−1/−3) at 3.99 eV. That puts (+5/+3) 4.65 eV, (+3/+1) 2.68 eV, (+1/−1) 1.96 eV and (−1/−3) 1.47 eV below HSE06's conduction-band bottom.", "At a charge of −3, it has 4 Dy at 2.53 to 3.05 Å and 2 O at 2.69 to 2.89 Å, and 2 O atoms have moved 2.4 to 2.9 Å away from it. At a charge of −1, it has 1 O at 1.90 Å, and 2 O atoms have moved 2.3 to 2.5 Å off their sites. At a charge of +1, it has 3 O at 2.05 Å, and one Dy atom has moved 1.5 Å away from it. At a charge of +3, it has 3 O at 1.75 Å, and one Dy atom has moved 1.0 Å away from it. At a charge of +5, it has 6 O at 1.83 Å.", "The defect's own relaxation in DD-RSH-CAM gained 0.15 eV at +5, 0.15 eV at +4, 0.14 eV at +3, 0.13 eV at +2, 0.05 eV at +1, 0.04 eV at 0, 0.05 eV at −1, 0.02 eV at −2 and 0.01 eV at −3.", "The following capture's numbers are only for information, and aren't settled, since one of its two states isn't counted as stable. At a charge of −1 the defect can capture a hole from the valence-band top, which frees 4.00 eV. The atoms then rearrange, by 15.9 amu^½ Å in mass-weighted distance, and give 1.69 eV to phonons, so the emission peaks at 2.31 eV. Of that relaxation, 0.33 eV is the correction for the cell's size, mostly for the ions' polarisation beyond it. The motion and its forces are only those within the cell. An atom moves by 1.5 Å or more, even to the nearest copy of the final structure. Any error in DD-RSH-CAM's gap passes into these energies. So this capture's relaxation probably includes a step from one well to another, which one pair of parabolas doesn't describe, and no phonon energy, Huang–Rhys factor, barrier or width is given. This capture is at the level (0/−1), 4.00 eV above the valence-band top and 2.72 eV below the conduction-band bottom. That isn't among the levels above, since the state at a charge of 0 misses being stable by 0.42 eV where it comes nearest. In that state, with one unpaired electron and 83% of the atoms' spin on one As, one Dy and two O, it has 2 O at 1.90 Å.", "At a charge of +5 the correction for the cell's size is 3.0 eV. It takes the charge as a point, and hasn't been tested here at so high a charge, so what rests on that state is less sure than usual.", "In our tests on oxides of Zn, Cd or main-group metals, DD-RSH-CAM's gap was usually wider than the measured one, in nine of them by 0.7 eV on average. So this gap may be too wide, and levels may lie nearer one edge or both than is given."]}, "run_times": ["HSE06 single point, with a search for lower states, in our DFT code, 2 runs (80 to 81 atoms): 390 to 2,613 s each on 8 vCPUs (AMD EPYC, Intel Xeon).", "HSE06 relaxation, with a search for lower states, in our DFT code, 10 runs (80 to 81 atoms): 262 to 4,130 s each on 8 vCPUs (AMD EPYC, Intel Xeon).", "HSE06 band edges of the host in our DFT code (40 atoms): 62 s on 16 vCPUs (AMD EPYC).", "HSE06 relaxation of the host's own cell in our DFT code (40 atoms): 125 s on 8 vCPUs (AMD EPYC).", "HSE06 band edges of the host in our DFT code (40 atoms): 200 s on 8 vCPUs (Intel Xeon).", "DD-RSH-CAM single point, with a search for lower states, in our DFT code, 2 runs (80 to 81 atoms): 574 to 2,410 s each on 8 vCPUs (AMD EPYC, Intel Xeon).", "DD-RSH-CAM relaxation, with a search for lower states, in our DFT code, 10 runs (80 to 81 atoms): 232 to 4,151 s each on 8 vCPUs (AMD EPYC, Intel Xeon).", "DD-RSH-CAM band edges of the host in our DFT code (40 atoms): 78 s on 16 vCPUs (AMD EPYC).", "DD-RSH-CAM relaxation of the host's own cell in our DFT code (40 atoms): 244 s on 8 vCPUs (AMD EPYC).", "DD-RSH-CAM band edges of the host in our DFT code (40 atoms): 572 s on 8 vCPUs (Intel Xeon).", "HSE06 single point of a reference in our DFT code (2 atoms): 57 s on 8 vCPUs (AMD EPYC).", "r²SCAN single point, with a search for lower states, in our DFT code, 6 runs (80 to 81 atoms): 59 to 93 s each on 8 vCPUs (AMD EPYC, Intel Xeon).", "r²SCAN single point of a reference in our DFT code (2 atoms): 6 s on 8 vCPUs (AMD EPYC).", "G₀W₀ of the host in our DFT code (40 atoms): 27 s on 16 vCPUs (Intel Xeon).", "G₀W₀ of a doped supercell in our DFT code, 5 runs (81 atoms): 137 to 447 s each on 16 vCPUs (Intel Xeon)."]}